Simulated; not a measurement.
{"formula": "C14H12ClNO3", "space_group": "P-1", "property": "refractive index and optical absorption", "method": {"name": "r²SCAN+rVV10 by independent particles, moved to HSE06's gap, without excitons, local fields, phonons or spin–orbit coupling", "program": "dft", "known_error": "In our tests on three crystals of molecules or rare-gas atoms the refractive index was 6 to 9% too high, partly because their relaxed cells are denser than the measured ones."}, "notes": ["Local fields, which are strong in a molecule or a molecular ion, would lower the index most along its bonds, and can halve the birefringence, though they hardly changed a carbonate's.", "The onsets rest on HSE06's gap, which is too narrow in such crystals, and leave out excitons, which lower a real edge and so take back much of that error, or reverse it. In our two tests, that gap lay 0.3 and 0.4 eV above the measured edge of absorption.", "Coordinates of k are in the reciprocal axes of the conventional cell.", "The remaining notes are on the crystal's structure and ground state.", "In a crystal of molecules, the gap in r²SCAN+rVV10 was typically 35 to 45% narrower than by G₀W₀ in our tests."], "values": {"refractive_index_at_long_wavelengths": 1.83, "electronic_permittivity": 3.35, "refractive_index_at_589_nm": 1.9, "refractive_index_at_589_nm_by_polarisation": {"at 43° from c": 1.63, "at 35° from a": 1.84, "at 33° from b": 2.19}, "birefringence_at_long_wavelengths": 0.462, "birefringence_at_589_nm": 0.565, "abbe_number": 14, "onset_of_direct_absorption_at_1_per_μm_eV": 3.71, "onset_above_band_gap_eV": 0.02, "onset_of_direct_absorption_at_10_per_μm_eV": 3.71, "direct_absorption_at_589_nm_per_μm": 0, "efficiency_of_an_ideal_solar_cell_0.5_μm_thick_by_direct_absorption_percent": 0.5}, "structure": {"cell": {"a": 7.226, "b": 8.115, "c": 10.443, "alpha": 100.45, "beta": 101.62, "gamma": 90.43}, "sites": [["C", "2i", 0.0162, 0.0606, 0.181], ["C", "2i", 0.1053, 0.1878, 0.1306], ["C", "2i", 0.1015, 0.5639, 0.3441], ["C", "2i", 0.1277, 0.7361, 0.391], ["C", "2i", 0.1302, 0.9642, 0.2648], ["C", "2i", 0.1782, 0.4525, 0.4242], ["C", "2i", 0.1884, 0.9668, 0.8529], ["C", "2i", 0.2051, 0.7364, 0.9728], ["C", "2i", 0.2293, 0.7971, 0.5196], ["C", "2i", 0.2813, 0.515, 0.551], ["C", "2i", 0.2935, 0.8557, 0.9298], ["C", "2i", 0.2997, 0.6141, 0.0501], ["C", "2i", 0.3086, 0.6862, 0.5999], ["C", "2i", 0.339, 0.9895, 0.306], ["H", "2i", 0.0207, 0.5177, 0.2445], ["H", "2i", 0.1021, 0.1668, 0.7342], ["H", "2i", 0.1553, 0.3187, 0.3893], ["H", "2i", 0.2466, 0.9311, 0.5577], ["H", "2i", 0.2553, 0.6248, 0.1452], ["H", "2i", 0.2603, 0.4854, 0.998], ["H", "2i", 0.3899, 0.7313, 0.6994], ["H", "2i", 0.3771, 0.1142, 0.3664], ["H", "2i", 0.3994, 0.8957, 0.3623], ["H", "2i", 0.4026, 0.985, 0.2193], ["H", "2i", 0.4464, 0.8663, 0.9514], ["H", "2i", 0.4522, 0.6355, 0.0687], ["O", "2i", 0.014, 0.7164, 0.9476], ["O", "2i", 0.2722, 0.2265, 0.1477], ["O", "2i", 0.2739, 0.0797, 0.8159], ["N", "2i", 0.0438, 0.8445, 0.306], ["Cl", "2i", 0.3714, 0.3751, 0.6527]], "relaxed_in": "r²SCAN+rVV10", "starting_structure": "a measured one from the Crystallography Open Database"}, "ground_state": {"method": "r²SCAN+rVV10", "program": "dft", "energy_above_hull_meV_per_atom": 246, "magnetic_order": "none"}, "notes_on_the_results": {"notes": ["Every transition is moved up by 0.74 eV, which makes the least direct gap 3.71 eV, as in HSE06. That is also its band gap, to within 0.02 eV.", "The transition across r²SCAN+rVV10's least direct gap, at a point near k = (0.18, 0.07, −0.26), is allowed: its Kane energy 2|p|²/m is 1.21 eV, as a mean over polarisations.", "Some polarisation reaches 1 per μm at 3.71 eV, and at 4.64 eV all of them do, a spread of 0.93 eV. The first polarisation lies at 39° from b and the last at 46° from b, 68° apart.", "Up to 11 eV, the mean ε₂, smoothed by 0.1 eV, has 5 peaks, of which the lowest in energy and the most prominent are 3.5 at 3.8 eV, 2.6 at 4.2 eV, 3.6 at 5.9 eV and 1.9 at 10.2 eV."]}, "run_times": {"this_property": ["HSE06 single point with band energies (62 atoms, 18 k-points, bands at 7 k-points): 53 s on 32 vCPUs (Intel Xeon).", "r²SCAN+rVV10 single point with independent-particle optics (62 atoms, 32 k-points, 8-point k-mesh for the optics, 244 bands, k·p interpolation between the k-points): 37 s on 16 vCPUs (AMD EPYC).", "r²SCAN+rVV10 single point with independent-particle optics (62 atoms, 32 k-points, 1 k-point for the optics, 86 empty bands): 58 s on 16 vCPUs (Intel Xeon).", "Together these used 54 vCPU-minutes."]}}